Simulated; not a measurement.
{"formula": "AgMnS2", "space_group": "P-1", "property": "refractive index and optical absorption", "method": {"name": "r²SCAN by independent particles, moved to HSE06's gap, without excitons, local fields, phonons or spin–orbit coupling", "program": "dft", "known_error": "We have no test on magnets, and in our tests on 54 other crystals with direct gaps over 1.2 eV, it missed the refractive index measured below the gap by 3% on average."}, "notes": ["In a magnet one shift for all transitions is crude, and those within an ion's own shell, which colour many such crystals, are missing.", "HSE06 can hold up moments and open a false gap in a compound that is really a metal, as many with one d electron or a mixed valence are.", "The onsets share the error of HSE06's gap. In our tests on 44 magnetic insulators of 3d metals, HSE06 missed the measured gap, mostly an edge of absorption, by 0.7 eV on average, and was usually too wide.", "The remaining notes are on the crystal's structure and ground state.", "The crystal's structure is within 0.1 Å of space group C2/m.", "r²SCAN can choose the wrong magnetic order, or give one to a crystal that really has none."], "caution": "The crystal's structure or ground state is in some doubt; see the notes after the results.", "values": {"refractive_index_at_long_wavelengths": 3.34, "electronic_permittivity": 11.1, "refractive_index_at_589_nm": 3.41, "refractive_index_at_589_nm_by_polarisation": {"at 26° from b": 2.85, "at 13° from a": 3.8, "at 20° from c": 3.57}, "birefringence_at_long_wavelengths": 0.581, "birefringence_at_589_nm": 0.956, "abbe_number": null, "onset_of_direct_absorption_at_1_per_μm_eV": 1.49, "onset_above_band_gap_eV": 0.83, "onset_of_direct_absorption_at_10_per_μm_eV": 1.66, "direct_absorption_at_589_nm_per_μm": 36, "efficiency_of_an_ideal_solar_cell_0.5_μm_thick_by_direct_absorption_percent": 10.0}, "structure": {"cell": {"a": 3.414, "b": 3.767, "c": 6.61, "alpha": 98.46, "beta": 90.56, "gamma": 116.89}, "sites": [["Ag", "1a", 0, 0, 0], ["Mn", "1f", 0.5, 0, 0.5], ["S", "2i", 0.1759, 0.3473, 0.7056]], "relaxed_in": "r²SCAN", "starting_structure": "a calculated one from the Alexandria database"}, "ground_state": {"method": "r²SCAN", "program": "dft", "energy_above_hull_meV_per_atom": 2, "magnetic_order": "antiferromagnetic"}, "notes_on_the_results": {"notes": ["Every transition is moved up by 0.58 eV, which makes the least direct gap 1.49 eV, as in HSE06. The band gap in HSE06 is 0.67 eV, and without phonons nothing is absorbed between the two.", "The transition across r²SCAN's least direct gap is weak: its Kane energy 2|p|²/m is 0.75 eV, as a mean over polarisations. The first transition at that point whose mean Kane energy is 1 eV or more lies 0.75 eV higher.", "Some polarisation reaches 1 per μm at 1.49 eV, and at 1.62 eV all of them do, a spread of 0.13 eV. The first polarisation lies at 49° from b and the last at 35° from a, 84° apart.", "Up to 8 eV, the mean ε₂, smoothed by 0.1 eV, has peaks of 13 at 2.0 eV and 9.5 at 4.0 eV.", "Light of 589 nm lies above the direct gap, so the index there is the real part of a complex one, which we haven't tested and which can change fast with the wavelength. The mean index doesn't rise from 656 nm to 486, where it is 4.30 and 2.90, so it has no Abbe number.", "Sunlight (AM1.5G) offers 61.1 mA/cm² above the band gap of 0.67 eV, of which a film 500 nm thick on a mirror, with no reflection at its front, absorbs 28.9 by direct transitions. With only the radiative loss of a perfect absorber with that gap, a film's efficiency would be 10.0%. With so indirect a gap a real film also absorbs with a phonon's help, as silicon does, and could be far more efficient.", "The remaining notes are on the crystal's structure and ground state.", "The crystal's relaxation began in space group C2/m with 4 atoms in the primitive cell, and didn't keep that symmetry.", "Against the structure on which the magnetic orders were first compared, the lowest one's relaxation strains the crystal by up to 9.6% and shifts atoms by up to 0.34 Å.", "Calculated moments can open a gap as narrow as this crystal's in one that is really a metal, as r²SCAN's do in TaSe₂, though a real gap may also be wider."]}, "run_times": {"this_property": ["HSE06 single point with band energies, 2 runs (8 atoms, 54 k-points, bands at 9 k-points, spin-polarised): 25 to 39 s each on 16 vCPUs (Intel Xeon).", "PBEsol+U single point, 2 runs (8 atoms, 24 k-points, spin-polarised): 6 to 9 s each on 4 vCPUs (Intel Xeon).", "PBEsol+U search for the lowest filling of the orbitals (8 atoms, 24 k-points, spin-polarised, light settings): 21 s on 4 vCPUs (Intel Xeon).", "r²SCAN single point with independent-particle optics (8 atoms, 270 k-points, 86 bands, k·p interpolation between the k-points, spin-polarised): 42 s on 16 vCPUs (Intel Xeon).", "r²SCAN single point with independent-particle optics (8 atoms, 270 k-points, 1 k-point for the optics, 22 empty bands, spin-polarised): 36 s on 16 vCPUs (Intel Xeon).", "Together these used 40 vCPU-minutes."]}}